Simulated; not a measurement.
{"formula": "Ag2Al2SeS3", "space_group": "C2", "property": "surface energy and band edges", "of": {"face": "(1 1 0)", "terminations": ["Se, with Al at 0.48 Å beneath it as cut", "Ag, with S at 0.59 Å beneath it as cut"]}, "method": {"name": "r²SCAN on a slab, with HSE06 for the band edges that are marked so", "program": "dft", "known_error": "In our tests on ten faces, ionisation energies were on average 0.4 eV off in HSE06 and 0.8 in r²SCAN, and up to 1.1 and 1.7 too low (MgO), and seven faces' affinities 0.3 and 0.4 eV off on average, and up to 0.9 and 1.2; the surface energy is untested."}, "notes": ["The cut breaks 5.7 Ag–Se (2.68 Å), 2.9 Ag–S (2.57 Å) and 2.9 Al–S (2.26 Å) bonds per nm², for the two new faces together.", "The slab's two sides differ, so its energy and stress are their means, and any pair of numbers is in the order of the terminations.", "The slab is bare and stoichiometric. A learned potential (PET-OMat) chose its cut and starting positions, from which r²SCAN relaxed it, with its middle held. A reconstruction may have been missed.", "The remaining notes are on the crystal's structure and ground state.", "r²SCAN puts Cu's and Ag's filled d levels too high, so such a compound's gap is typically 0.6 to 1.1 eV too narrow, and can close."], "structure": {"cell": {"a": 11.923, "b": 5.751, "c": 5.847, "beta": 118.53}, "sites": [["Ag", "4c", 0.1339, 0, 0.871], ["Al", "4c", 0.127, 0.5177, 0.3822], ["Se", "2a", 0, 0.2957, 0], ["S", "2b", 0, 0.7198, 0.5], ["S", "4c", 0.2508, 0.267, 0.7026]], "relaxed_in": "r²SCAN", "starting_structure": "a calculated one from the Open Quantum Materials Database", "slab": {"atoms": 32, "thickness_A": 20.2, "surface_cell": {"a": 5.85, "b": 6.62, "gamma": 115.5}}}, "values": {"mean_surface_energy_J_per_m2": 0.5, "ionisation_energy_eV": [6.3, 6.08], "electron_affinity_eV": [3.99, 3.77], "ionisation_energy_hse06_eV": [6.76, 6.53], "electron_affinity_hse06_eV": [3.84, 3.62], "mean_tensile_surface_stress_averaged_over_directions_N_per_m": 0.0, "outer_atoms_move_out_from_slab_middle_A": [{"Se": -0.01}, {"Ag": -0.85}]}, "ground_state": {"method": "r²SCAN", "program": "dft", "energy_above_hull_meV_per_atom": 3, "magnetic_order": "none"}, "notes_on_the_results": {"notes": ["Relaxing forms new Ag–Ag bonds of 2.86 Å.", "Another cut of this face gives 0.53 J/m², as the mean of its two sides."]}, "run_times": {"this_property": ["The learned potential PET-OMat, first guess at the structure, which DFT may not use (8 atoms): 9 s on 4 vCPUs (AMD EPYC).", "The learned potential PET-OMat, screening and relaxations of candidate slabs, 3 runs (at most 128 atoms): from 70 s (1 face) to 6.8 min (15 faces) on 16 vCPUs (AMD EPYC), summing to 9.6 min.", "r²SCAN single point, 12 runs (cell with vacuum): from 15 s (24 atoms, 16 k-points) to 27 s (32 atoms, 16 k-points) on 16 vCPUs (AMD EPYC), summing to 4.0 min.", "r²SCAN single point, 7 runs: from 9 s (8 atoms, 80 k-points) to 26 s (24 atoms, 6 k-points, cell with vacuum) on 4 vCPUs (AMD EPYC), summing to 2.0 min.", "r²SCAN relaxation in a fixed cell, 8 runs (9 k-points, cell with vacuum, 5 steps): from 18 s (24 atoms) to 27 s (32 atoms) on 16 vCPUs (AMD EPYC), summing to 3.0 min.", "r²SCAN single point with band energies, 4 runs (32 atoms, bands at 29 k-points, cell with vacuum): from 51 s (12 k-points) to 80 s (16 k-points) on 16 vCPUs (AMD EPYC), summing to 3.9 min.", "r²SCAN single point with band energies, 2 runs (8 atoms, bands at 1 k-point): 8 s (60 k-points) and 8 s (48 k-points) on 4 vCPUs (AMD EPYC).", "HSE06 single point with band energies (8 atoms, 60 k-points, bands at 3 k-points): 25 s on 16 vCPUs (AMD EPYC).", "HSE06 single point, 4 runs (24 atoms, 6 k-points, cell with vacuum): 2.9 to 3.4 min each on 16 vCPUs (AMD EPYC), summing to 13 min.", "Together these used 9.1 vCPU-hours.", "These runs were for 4 cuts of its faces together."]}}